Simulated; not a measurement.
{"formula": "YNi11Si", "space_group": "C2/m", "property": "Bader charges", "method": {"name": "r²SCAN, with Bader's analysis of the density", "program": "our DFT code", "known_error": "In our tests on over 100 crystals, our DFT code's and VASP's mean charges of an element differed by 0.01 e in the median, and by about 0.3 e at most, in perchlorates, where our DFT code's match a calculation with all the electrons."}, "notes": ["Sites are numbered by element in the order of the structure's list, and are given only where an element's atoms differ by 0.05 e or more.", "A Bader charge is not an oxidation state: in a salt it's usually smaller, and in an alloy it also counts how the atoms share the space.", "Our own script averages the atoms' charges, and gives any maximum of the density on a bond between two like atoms of a non-metal or metalloid to those atoms.", "Electrons between the atoms, as in an electride, count as an atom's unless the density has a maximum there.", "The remaining notes are on the crystal's structure and ground state.", "r²SCAN can give a metal moments that are too large, or that the real one lacks, and can choose the wrong order."], "values": {"mean_charges_e": {"Y": 1.76, "Ni": -0.19, "Si": 0.36}, "charges_of_unlike_sites_e": {"Ni1": -0.33, "Ni2": -0.19, "Ni3": -0.3, "Ni4": -0.06}, "mean_basin_volumes_Å3": {"Y": 13.4, "Ni": 11.7, "Si": 11.1}}, "structure": {"cell": {"a": 4.619, "b": 11.499, "c": 6.156, "beta": 110.16}, "sites": [["Y", "2a", 0, 0, 0], ["Ni", "2c", 0, 0, 0.5], ["Ni", "4e", 0.25, 0.25, 0], ["Ni", "8j", 0.1029, 0.3877, 0.2289], ["Ni", "8j", 0.1661, 0.178, 0.3536], ["Si", "2d", 0, 0.5, 0.5]], "relaxed_in": "r²SCAN", "starting_structure": "a calculated one from the Alexandria database"}, "ground_state": {"method": "r²SCAN", "program": "our DFT code", "energy_above_hull_meV_per_atom": 42, "magnetic_order": "ferromagnetic"}, "run_times": {"this_property": ["Our DFT code, r²SCAN single point with Bader charges (13 atoms, 640 k-points, spin-polarised): 2.1 min on 16 vCPUs (AMD EPYC)."]}}